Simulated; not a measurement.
{"material": "amorphous In₈₁Zn₁₂Al₇ oxide", "nominal_atomic_percent": {"Al": 2.87, "In": 33.2, "O": 59.02, "Zn": 4.92}, "how_its_cells_were_made": "The learned potential PET-MAD-S 1.6 cooled 6 melts of about 100 atoms (starting temperature 3100 to 3500 K) at 70 to 610 K/ps, with its pressure corrected to DFT's, to 45% of their starting temperature, and then to 300 K in a few ps. VASP, in r²SCAN+rVV10 without spin, then relaxed each glass's atoms and volume at 0 K. Springs kept the hot anions from pairing. So fast a quench leaves more disorder than a real glass has, and the composition may really crystallise or unmix.", "cell": "Number 5 of 6. One cell's values scatter about the glass's.", "atoms_in_the_cell": {"Al": 3, "In": 33, "O": 59, "Zn": 5}, "structure": {"method": "A learned potential's quench, last relaxed in r²SCAN+rVV10 by our DFT code.", "cubic_cell_side_angstrom": 10.937, "positions_angstrom": {"Al": [[1.17, 2.9, 0.16], [10.35, 8.2, 3.09], [8.73, 10.27, 9.09]], "In": [[0.83, 9.55, 8.38], [4.34, 4.81, 4.0], [3.2, 0.31, 0.05], [2.85, 1.99, 3.24], [2.84, 8.01, 3.79], [1.77, 4.47, 5.76], [5.03, 7.78, 1.53], [3.68, 5.0, 0.8], [10.02, 7.11, 10.72], [6.4, 4.86, 6.9], [2.49, 8.13, 10.61], [5.87, 1.85, 1.12], [3.45, 10.61, 6.76], [10.61, 2.68, 3.12], [0.5, 1.83, 8.22], [0.58, 10.76, 1.99], [0.38, 10.55, 5.29], [6.38, 1.91, 8.63], [3.52, 2.88, 8.86], [7.01, 4.88, 0.42], [1.06, 5.54, 2.47], [9.3, 4.27, 9.02], [8.39, 0.46, 3.6], [7.5, 7.03, 3.78], [5.2, 2.0, 5.55], [4.99, 7.64, 6.25], [7.95, 9.67, 1.04], [7.36, 9.88, 6.41], [5.21, 10.53, 3.45], [9.55, 4.78, 5.86], [7.48, 3.81, 3.4], [1.45, 5.63, 8.75], [8.96, 1.88, 0.13]], "O": [[0.25, 3.87, 1.5], [6.05, 6.79, 7.89], [2.64, 6.8, 1.36], [2.38, 4.1, 10.44], [3.93, 9.22, 2.6], [3.2, 3.19, 5.02], [1.88, 3.7, 7.74], [8.44, 5.44, 7.52], [10.7, 7.09, 1.77], [8.21, 6.08, 10.15], [4.78, 6.71, 3.38], [8.32, 8.91, 7.98], [5.36, 9.6, 7.33], [9.91, 3.02, 7.22], [4.2, 0.95, 1.99], [0.72, 7.79, 9.5], [9.63, 7.27, 4.38], [8.83, 2.47, 4.29], [6.86, 2.81, 6.65], [3.81, 0.55, 4.75], [6.86, 0.22, 2.17], [0.89, 9.14, 3.56], [10.6, 2.65, 10.07], [0.4, 8.89, 6.48], [0.09, 4.25, 4.43], [9.82, 1.11, 1.89], [3.31, 8.71, 5.7], [4.58, 5.54, 5.97], [7.71, 3.15, 9.79], [3.15, 6.71, 9.12], [2.05, 1.64, 9.72], [7.6, 5.19, 5.03], [1.45, 0.5, 6.86], [10.78, 5.32, 9.94], [5.23, 4.07, 8.65], [7.8, 0.53, 7.86], [1.72, 6.36, 4.36], [9.14, 8.97, 10.46], [4.96, 1.39, 10.19], [9.43, 9.63, 2.6], [0.4, 5.73, 6.8], [6.58, 0.33, 4.91], [4.45, 9.15, 10.86], [5.32, 6.27, 0.12], [6.66, 8.32, 5.16], [2.88, 9.85, 8.77], [7.73, 2.9, 1.49], [2.83, 4.2, 2.6], [4.47, 1.49, 7.47], [9.25, 10.93, 5.46], [5.59, 3.11, 3.8], [0.91, 1.07, 3.82], [7.68, 5.55, 2.31], [1.72, 1.64, 1.35], [1.66, 9.88, 0.5], [10.35, 0.04, 8.83], [7.84, 0.23, 10.45], [6.91, 8.32, 2.15], [5.31, 3.82, 1.02]], "Zn": [[4.84, 9.33, 9.07], [0.29, 7.26, 5.62], [7.88, 7.15, 8.49], [8.61, 1.75, 6.42], [4.89, 5.96, 9.17]]}}, "density": {"method": "The volume that VASP's r²SCAN+rVV10 gave after the learned potential's quench.", "known_error": "It was 4% from the measured density (root mean square) in 45 oxide glasses and dense films.", "g_per_cm3": 6.53}, "thermal_conductivity": {"method": "Calculated by the harmonic theory of Allen and Feldman, in r²SCAN+rVV10 without spin, by our plane-wave PAW DFT code. That relaxed the cell's atoms again at its volume, to 0.003 eV/Å, and found its force constants by perturbation theory, at 500 eV and Γ. They were interpolated to 4×4×4 wavevectors, with the long-ranged forces of the Born charges. A mode's diffusivity sums its couplings to the others by the heat flux, and we gave that sum's delta function a Gaussian's standard deviation of 1 meV, which is four spacings of the lower half of the modes. The modes have Bose–Einstein statistics, and the structure is frozen at every temperature. Anharmonicity, the long free paths of sound waves, any electrons' heat and a film's interfaces are left out.", "known_error": "It usually reads low, and it failed its check on films. For about 55 bulk oxide glasses at room temperature, it gave a median 0.8 of the measured value, and 0.65 to 1.1 for eight in ten. About a quarter of those were measured as diffusivities, which we multiplied by our own heat capacities. For 19 oxide and nitride films the median was 0.8 too, but that range was 0.5 to 1.6, and it predicted the changes between one laboratory's films no better than assuming none. In–Zn and In–Ga–Zn oxides read 0.45 to 0.75, and no oxide of Hf or Zr could be checked. Other temperatures are nearly unchecked, and the cold values can be much lower still, as Si₃N₄'s was at 100 K.", "at_300_k_w_per_m_k": 0.777, "along_x_y_and_z_at_300_k_w_per_m_k": [0.719, 0.8, 0.811], "by_temperature_w_per_m_k": {"100 K": 0.444, "150 K": 0.578, "200 K": 0.67, "250 K": 0.733, "300 K": 0.777, "400 K": 0.829, "500 K": 0.856, "600 K": 0.873}}, "dielectric_response": {"method": "Perturbation theory in r²SCAN+rVV10 by our DFT code, on a shifted 2×2×2 mesh, with the ions' part from the harmonic modes at Γ. One soft mode can dominate that part in a cell.", "known_error": "These weren't themselves checked against measurements. In 356 oxide cells both constants were a median 2% above those of a method in VASP, whose static constant erred by about 25% against measured oxides. That one was 1.6 to 1.8 times too high for five of nine films with much La or Zr, and only 0.4 to 0.6 of the four highest measured constants, those of Nb₂O₅, SrTa₂O₆, LaLuO₃ and a bismuth borate.", "electronic_dielectric_constant": 4.36, "static_dielectric_constant": 16.8, "mean_born_charges_e": {"Al": 2.85, "In": 3.23, "O": -2.13, "Zn": 2.09}}, "notes_on_the_results": {"remarks": ["3 of the 6 melts showed Bragg peaks at first, and ended amorphous only when cooled again, faster."]}, "run_times": ["r²SCAN+rVV10 relaxation, perturbation theory with a field and Allen–Feldman sums in our DFT code (100 atoms): 652 s on 16 vCPUs (AMD EPYC)."]}